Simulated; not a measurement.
{"what": "One Xe atom of 6.8 eV hits bare Pt(111), at 45° from the normal, as an ion from a plasma would", "aimed_at": "point 13 of an evenly scattered sequence, travelling at 53° from the x axis", "series": "Other records change one of the energy, the projectile, the angle, the aim and the surface.", "method": "Born–Oppenheimer dynamics on r²SCAN forces from plane-wave PAW DFT in VASP, at a cutoff of 400 eV, with the PAW files Pt and Xe_GW, the Γ point, Gaussian smearing of 0.2 eV and no dipole correction. Our script moved the atoms by velocity Verlet, with a varying time step. The slab was relaxed in r²SCAN, to forces of 0.02 eV/Å, and starts at rest, with no thermal or zero-point motion. The Xe arrives as a neutral atom with 6.8 eV far from the surface, and stands for an ion that has been neutralised on its way in. The atoms at the slab's back are on weak springs, with friction and a mass of at least 16 daltons, so that they take up the shock as a deep solid would. Atoms over 5.5 Å to the side of the first contact have a weaker friction, which takes up what would have spread sideways, unless the projectile has touched them or they're off their sites. Spin-polarised states are tried as atoms come loose, but only for H and for those with two or more unpaired electrons when free, and not always for fast ones, which can be taken out from 1 Å beyond a bond's length. If a trial's state is lower, and the atom or group that gains the moment is loose, that gets the difference back as motion, having been pulled back by too high a state. Otherwise the difference is lost. Whatever comes clear of the slab is taken out of the cell, and its energy is corrected for the rest of its way by calculating it and the slab apart. The run ends 60 fs after the last atom had 1 eV or was on its way out, or at a limit of time or steps. It goes on for up to 510 fs after the hardest collision while a halogen, or a projectile heavier than He, is driven in and most of the energy is potential, since it may then rebound. If a bond has changed, an atom other than H is over 2 Å from its place, or the slab has gained or lost an atom, it's then relaxed with its back held, which is a sudden quench.", "surface": "The slab was cut from the bulk crystal, with 5 atomic layers. The lowest 2 are held at the bulk's places. For this impact it was repeated sideways, to 2.33 times the area. The cell is Pt₁₄₀, over 187 Å², and 9.0 Å thick. Here only 28 atoms count as its back, and the rest are free.", "known_errors": "This is one trajectory, and no yield or mean. The first collision changes smoothly with the aim and the energy, but what leaves and what damage stays can change wholly with a shift of a few tenths of an Å, as a real surface's vibrations would bring. The surface is undamaged, where one under a plasma is soon disordered. The electrons stay in their ground state, so an ion's neutralisation energy and any heating of the electrons are left out. The usual cells' sizes and frictions were tested with the learned potential NEP89 and a ZBL repulsion, on 780 impacts of Ar at 25 to 75 eV on 13 surfaces, against cells of about 800 to 1,500 atoms, which for the amorphous ones were wider but no deeper. The projectile's fate was the same in 97%, and the energy that it kept differed by a mean 0.4% of the impact's. Where either cell lost an atom off its top, both lost as many in about 70%. The counts of broken bonds differed by 28% of their mean. In r²SCAN this method passed our check against measured scattering and trapping of noble gases on Pt and W, which doesn't test damage or sputtering. For Xe of 4 to 14 eV on Pt(111), the 89 of 96 trajectories that left at the measured angles lost a mean 47% of their energy, against 53% measured at 800 K (Rettner, Barker and Bethune, Phys. Rev. Lett. 67, 2183 (1991), read off a later replot). Their mean error was 11% of the loss, and 34% of its larger changes, of which 94% had the right sign. That met the mark that we had set beforehand. Of He atoms of 8, 15 and 25 eV on W(100), in a narrower cell of 64 atoms with the c(2×2) reconstruction, 0 of 32, 4 of 32, 9 of 32 weren't reflected, which a thin slab and a short run overstate, against 1%, 6%, 20% measured (van Gorkum and Kornelsen, Radiat. Eff. 52, 25 (1980)). That met the mark that we had set beforehand.", "depths": "Depths count down from the host's top, which is the highest atom of its own elements in the slab at rest, outside any loose molecule, and are negative above that. Bonds are judged by distance.", "first_atoms_near_the_line_of_flight_in_r²SCAN": [{"atom": "Pt", "depth_Å": 0.0, "off_the_line_by_Å": 0.94, "bonded_to": "9 Pt", "its_shortest_bond_Å": 2.77, "Bader_charge_e": -0.05}, {"atom": "Pt", "depth_Å": 0.0, "off_the_line_by_Å": 1.9, "bonded_to": "9 Pt", "its_shortest_bond_Å": 2.77, "Bader_charge_e": -0.05}, {"atom": "Pt", "depth_Å": 0.0, "off_the_line_by_Å": 1.54, "bonded_to": "9 Pt", "its_shortest_bond_Å": 2.77, "Bader_charge_e": -0.05}, {"atom": "Pt", "depth_Å": 2.33, "off_the_line_by_Å": 1.54, "bonded_to": "12 Pt", "its_shortest_bond_Å": 2.77, "Bader_charge_e": 0.04}], "outcome_in_r²SCAN": "The Xe is reflected, and keeps 4.12 eV (60.6% of its energy). Nothing else leaves within 411 fs. No bond is left broken or new.", "the_trajectory_in_r²SCAN": {"fs": 411, "steps": 84, "the_projectile's_greatest_depth_Å": -1.87, "its_closest_approaches_Å": {"Pt": 2.31}, "what_came_clear": [{"what": "Xe", "through": "the top", "clear_after_fs": 351, "kinetic_energy_far_away_eV": 4.12, "degrees_from_the_normal": 57, "turned_by_degrees": 78, "cost_of_the_rest_of_its_way_when_taken_out_eV": 0.04}], "greatest_kinetic_energy_of_one_of_the_slab's_atoms_eV": {"Pt": {"in_the_trajectory": 0.67, "from_a_head-on_collision_of_two_free_atoms": 6.54}}, "where_the_energy_is_at_the_end_eV": {"the_motion_of_all_that_left": 4.12, "the_motion_of_all_that_stayed": 0.89, "potential_energy": 0.99, "taken_up_by_friction": 0.77, "lost_by_the_total's_error": 0.01}, "some_steps": {"columns": ["fs", "the projectile's depth, Å", "its kinetic energy, eV", "its nearest atom, Å", "the slab's kinetic energy, eV", "the potential energy, eV"], "rows": [[1.3, -4.24, 6.87, "Pt 4.46", 0.0, -0.07], [24.0, -3.72, 6.9, "Pt 3.83", 0.0, -0.11], [44.4, -3.26, 6.93, "Pt 3.29", 0.0, -0.12], [64.8, -2.8, 6.82, "Pt 2.80", 0.0, -0.02], [85.7, -2.35, 6.02, "Pt 2.42", 0.02, 0.75], [103.9, -2.06, 4.84, "Pt 2.31", 0.26, 1.71], [108.8, -2.0, 4.67, "Pt 2.34", 0.38, 1.75], [134.4, -1.87, 3.92, "Pt 2.35", 0.91, 1.96], [189.0, -2.3, 4.07, "Pt 2.94", 0.98, 1.71], [241.5, -3.01, 4.26, "Pt 3.28", 0.84, 1.57], [293.5, -3.75, 4.23, "Pt 3.88", 0.9, 1.37], [345.8, -4.47, 4.17, "Pt 4.74", 1.36, 0.79], [387.1, null, null, null, 1.21, 0.79]]}}, "the_hardest_collision": {"about": "The step with the greatest force on the projectile, before anything had left. Its potential energy counts from the slab at rest and the projectile far away, and is a single point in each method on r²SCAN's structures. ", "fs": 103.9, "depth_Å": -2.06, "nearest_atom": "Pt", "distance_Å": 2.31, "r²SCAN_force_eV_per_Å": 6.4, "the_projectile's_kinetic_energy_eV": 4.84, "potential_energy_eV": {"r²SCAN": 1.71, "r²SCAN+rVV10": 1.39, "PBEsol": 1.24, "RPBE": 2.42}, "the_methods'_spread": "1.18 eV, which is 17% of the impact's energy"}, "starting_structure": {"about": "36 atoms at and beneath the first contact, relaxed in r²SCAN. All places are in Cartesian Å, with x and y from the aim, and z from the host's top. The line of flight crosses x = y = 0 at z = 2.00.", "cell": [[14.422, 2.776, 0.0], [-9.615, 11.102, 0.0], [0.0, 0.0, 23.0]], "atoms": ["Pt -0.67 -0.59 0.00", "Pt 1.74 -1.98 0.00", "Pt -3.07 0.80 0.00", "Pt -0.66 2.18 0.00", "Pt -3.07 -4.75 0.00", "Pt 1.74 -4.75 0.00", "Pt -3.07 3.57 0.00", "Pt -5.47 -3.37 0.00", "Pt 4.14 -3.37 0.00", "Pt 4.14 2.19 0.00", "Pt -0.66 -3.37 0.00", "Pt -3.07 -1.98 0.00", "Pt 1.74 0.80 0.00", "Pt -5.47 -0.59 0.00", "Pt 4.14 -0.59 0.00", "Pt 1.74 3.57 0.00", "Pt -0.66 -6.14 0.00", "Pt -5.47 2.18 0.00", "Pt -1.46 -1.98 -2.33", "Pt 0.94 -0.59 -2.33", "Pt -1.46 0.80 -2.33", "Pt 0.94 -3.36 -2.33", "Pt -3.87 -0.59 -2.33", "Pt 0.94 2.19 -2.33", "Pt -1.46 -4.75 -2.33", "Pt -3.87 -3.36 -2.33", "Pt 3.34 -1.98 -2.33", "Pt 3.34 0.80 -2.33", "Pt -3.87 2.19 -2.33", "Pt -1.47 3.58 -2.33", "Pt 0.14 -1.97 -4.62", "Pt -2.27 -0.58 -4.62", "Pt 0.14 0.80 -4.62", "Pt -2.27 -3.36 -4.62", "Pt 2.54 -0.59 -4.62", "Pt -2.26 2.19 -4.62"]}, "run_times": ["r²SCAN relaxation in VASP (140 atoms): 4,048 s on 32 vCPUs (AMD EPYC).", "single points of a free atom or molecule in VASP, in several spin states (r²SCAN) (1 atoms): 139 s on 16 vCPUs (AMD EPYC).", "a leg of a r²SCAN trajectory in VASP (141 atoms): 11,417 s on 32 vCPUs (Intel Xeon).", "single points in VASP (r²SCAN, r²SCAN+rVV10, PBEsol, RPBE), 2 runs (140 to 141 atoms): 693 to 1,139 s each on 32 vCPUs (AMD EPYC, Intel Xeon).", "single points of a free atom or molecule in VASP, in several spin states (r²SCAN, r²SCAN+rVV10, PBEsol, RPBE) (1 atoms): 111 s on 16 vCPUs (AMD EPYC).", "r²SCAN single point in VASP, with Bader's charges by critic2 (140 atoms): 1,088 s on 32 vCPUs (Intel Xeon)."]}